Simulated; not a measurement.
{"material": "Si₀.₀₉₃₇₅Ge₀.₉₀₆₂₅/GaAs₀.₆₂₅P₀.₃₇₅ on Ge(110)", "family": "junctions between semiconductors of different families", "design": {"substrate": "Ge", "face": "110", "first": "Si0.09375Ge0.90625", "second": "GaAs0.625P0.375"}, "junction": "Si₀.₀₉₃₇₅Ge₀.₉₀₆₂₅/GaAs₀.₆₂₅P₀.₃₇₅ on Ge(110)", "substrate": "Ge", "face": "110", "method": "VASP. Each layer is strained to the substrate's lattice and relaxed in r²SCAN+rVV10. Its band edges are HSE06's, plus the shift that spin–orbit coupling gives the valence edge in r²SCAN. A superlattice of the two, relaxed in r²SCAN, lines them up. An alloy's conduction edge is the centre of its lowest unfolded valley. Its valence edge comes from the centre of its cell's three top levels, split again by the standard three-band formula, with its parents' calculated splitting under this strain and the cell's own strength of spin–orbit coupling.", "check_against_measurements": {"summary": "Against 14 measured junctions between families, the barrier for holes missed by 0.38 eV on average and by up to 0.75. Ten have germanium or its tin alloy as one side, six of them from one laboratory, and all ten steps came out too large in size. Only two join a III–V to a II–VI, and both came out about 0.2 eV too small. The other two, with silicon and copper chloride, came out 0.6 eV too small, and silicon-rich layers were left out of these rules after that was seen. Ten were measured on (001), where the offset depends on the interface's make-up, and all were calculated on (110). Barriers for electrons missed by 0.34 on average, their changes were no better than predicting none, and the gaps weren't scored.", "properties": {"barrier for holes": {"bar": "missed, with values 0.38 eV off on average against a bar of 0.34, though its error in a change is 0.17 where predicting no change has 0.49", "least_change_taken_as_resolved": "0.65 eV"}}, "failed": {"barrier for electrons": "an error in a change of 0.34 eV, against a bar of 0.17 and 0.33 for predicting no change"}}, "limits": "The atoms are at rest and the interfaces abrupt. Each layer is taken as coherent and uniform, whether or not it could be grown so. This method's gaps are mostly too small, by up to about 0.3 eV in cubic III–V compounds, 0.5 in cubic II–VI ones and 0.9 in ZnO, so it can close a narrow gap that is really open. Real interfaces between families mix and dope each other, which is left out. Against the centre of the top levels in cells of 256 atoms, in r²SCAN without spin–orbit coupling, an alloy's valence edge was mostly within 0.04 eV, but up to 0.12 too low in alloys of very unlike anions, whose highest, partly localised level lay up to 0.18 above it. The small cell also mixes the valleys, so the conduction edge can lie 0.3 eV above the cell's lowest level, and is then uncertain by about 0.1.", "definition": "A barrier is the step in energy that a carrier meets in passing from the first layer into the second, as the mean of the superlattice's two interfaces. For electrons it is the second layer's conduction edge less the first's, and for holes the first layer's valence edge less the second's.", "barriers_eV": {"HSE06": {"electrons": 0.155, "holes": 0.621}, "HSE06 with spin–orbit coupling": {"electrons": 0.155, "holes": 0.648}}, "alignment_as_calculated": "of type I, with both carriers in the first layer, though its smaller barrier is near enough to zero for the method's error to change the type", "first_layer": {"material": "Si0.09375Ge0.90625", "cell": "one special quasirandom structure of 32 atoms", "unstrained_a_by_Vegards_law_A": 5.63, "mean_strain_in_plane_percent": 0.36, "strain_along_growth_axis_percent": -0.21, "mean_tensile_stress_in_plane_GPa": 0.7, "mean_bond_lengths_A": {"Ge–Ge": 2.449, "Si–Ge": 2.413, "Si–Si": 2.373}, "band_gap_eV": {"HSE06": 0.825, "HSE06 with spin–orbit coupling": 0.749}, "HSE06_valleys_above_conduction_edge_eV": {"L": [0.02, 0.0, 0.06, 0.07], "Δ": [0.18, 0.18, 0.19], "Γ": [0.26], "X": [0.32, 0.34, 0.31]}, "splitting_of_top_two_valence_bands_from_its_parents_under_this_strain_eV": 0.029, "small_cells_own_highest_level_above_the_valence_edge_eV": 0.006, "structure_before_relaxing": {"cell_A": [[7.99, 0.0, 0.0], [0.0, 11.3, 0.0], [0.0, 0.0, 7.945]], "symbols": ["Si", "Si", "Ge", "Ge", "Ge", "Ge", "Si", "Ge", "Ge", "Ge", "Ge", "Ge", "Ge", "Ge", "Ge", "Ge", "Ge", "Ge", "Ge", "Ge", "Ge", "Ge", "Ge", "Ge", "Ge", "Ge", "Ge", "Ge", "Ge", "Ge", "Ge", "Ge"], "positions_A": [[0.0, 0.0, 0.993], [0.0, 1.412, 2.979], [1.998, 2.825, 2.979], [1.998, 4.238, 0.993], [0.0, 0.0, 4.966], [0.0, 1.412, 6.952], [1.998, 2.825, 6.952], [1.998, 4.238, 4.966], [0.0, 5.65, 0.993], [0.0, 7.062, 2.979], [1.998, 8.475, 2.979], [1.998, 9.888, 0.993], [0.0, 5.65, 4.966], [0.0, 7.062, 6.952], [1.998, 8.475, 6.952], [1.998, 9.888, 4.966], [3.995, 0.0, 0.993], [3.995, 1.412, 2.979], [5.993, 2.825, 2.979], [5.993, 4.238, 0.993], [3.995, 0.0, 4.966], [3.995, 1.412, 6.952], [5.993, 2.825, 6.952], [5.993, 4.238, 4.966], [3.995, 5.65, 0.993], [3.995, 7.062, 2.979], [5.993, 8.475, 2.979], [5.993, 9.888, 0.993], [3.995, 5.65, 4.966], [3.995, 7.062, 6.952], [5.993, 8.475, 6.952], [5.993, 9.888, 4.966]]}, "structure_after_relaxing": {"cell_A": [[7.99, 0.0, 0.0], [0.0, 11.3, 0.0], [0.0, 0.0, 7.946]], "symbols": ["Si", "Si", "Ge", "Ge", "Ge", "Ge", "Si", "Ge", "Ge", "Ge", "Ge", "Ge", "Ge", "Ge", "Ge", "Ge", "Ge", "Ge", "Ge", "Ge", "Ge", "Ge", "Ge", "Ge", "Ge", "Ge", "Ge", "Ge", "Ge", "Ge", "Ge", "Ge"], "positions_A": [[0.004, 0.025, 1.015], [0.001, 1.393, 2.954], [1.967, 2.795, 2.975], [1.994, 4.211, 0.97], [0.004, 0.026, 4.944], [0.027, 1.415, 6.98], [1.993, 2.818, 6.956], [1.989, 4.205, 4.988], [0.005, 5.642, 0.989], [0.005, 7.058, 2.98], [1.993, 8.479, 2.976], [1.966, 9.918, 0.998], [0.005, 5.641, 4.97], [-0.0, 7.065, 6.952], [1.988, 8.486, 6.957], [1.992, 9.895, 4.962], [3.99, 0.004, 0.99], [3.995, 1.415, 2.979], [6.024, 2.794, 2.975], [5.997, 4.234, 0.996], [3.99, 0.004, 4.97], [3.968, 1.437, 6.953], [5.997, 2.817, 6.956], [6.002, 4.227, 4.962], [3.991, 5.636, 0.993], [3.991, 7.064, 2.975], [5.997, 8.479, 2.976], [6.023, 9.924, 0.994], [3.991, 5.635, 4.966], [3.995, 7.071, 6.957], [6.002, 8.486, 6.957], [5.997, 9.902, 4.967]]}}, "second_layer": {"material": "GaAs0.625P0.375", "cell": "one special quasirandom structure of 32 atoms", "unstrained_a_by_Vegards_law_A": 5.57, "mean_strain_in_plane_percent": 1.44, "strain_along_growth_axis_percent": -0.76, "mean_tensile_stress_in_plane_GPa": 2.5, "mean_bond_lengths_A": {"Ga–As": 2.454, "Ga–P": 2.389}, "band_gap_eV": {"HSE06": 1.601, "HSE06 with spin–orbit coupling": 1.552}, "HSE06_valleys_above_conduction_edge_eV": {"Γ": [0.0], "L": [0.12, 0.12, 0.32, 0.32], "Δ": [0.37, 0.37, 0.39], "X": [0.4, 0.4, 0.39]}, "splitting_of_top_two_valence_bands_from_its_parents_under_this_strain_eV": 0.119, "small_cells_own_highest_level_above_the_valence_edge_eV": 0.023, "structure_before_relaxing": {"cell_A": [[7.99, 0.0, 0.0], [0.0, 11.3, 0.0], [0.0, 0.0, 7.81]], "symbols": ["Ga", "As", "Ga", "As", "Ga", "As", "Ga", "As", "Ga", "As", "Ga", "As", "Ga", "As", "Ga", "P", "Ga", "As", "Ga", "As", "Ga", "As", "Ga", "P", "Ga", "P", "Ga", "P", "Ga", "P", "Ga", "P"], "positions_A": [[0.0, 0.0, 0.976], [0.0, 1.412, 2.929], [1.998, 2.825, 2.929], [1.998, 4.238, 0.976], [0.0, 0.0, 4.881], [0.0, 1.412, 6.834], [1.998, 2.825, 6.834], [1.998, 4.238, 4.881], [0.0, 5.65, 0.976], [0.0, 7.062, 2.929], [1.998, 8.475, 2.929], [1.998, 9.888, 0.976], [0.0, 5.65, 4.881], [0.0, 7.062, 6.834], [1.998, 8.475, 6.834], [1.998, 9.888, 4.881], [3.995, 0.0, 0.976], [3.995, 1.412, 2.929], [5.993, 2.825, 2.929], [5.993, 4.238, 0.976], [3.995, 0.0, 4.881], [3.995, 1.412, 6.834], [5.993, 2.825, 6.834], [5.993, 4.238, 4.881], [3.995, 5.65, 0.976], [3.995, 7.062, 2.929], [5.993, 8.475, 2.929], [5.993, 9.888, 0.976], [3.995, 5.65, 4.881], [3.995, 7.062, 6.834], [5.993, 8.475, 6.834], [5.993, 9.888, 4.881]]}, "structure_after_relaxing": {"cell_A": [[7.99, 0.0, 0.0], [0.0, 11.3, 0.0], [0.0, 0.0, 7.817]], "symbols": ["Ga", "As", "Ga", "As", "Ga", "As", "Ga", "As", "Ga", "As", "Ga", "As", "Ga", "As", "Ga", "P", "Ga", "As", "Ga", "As", "Ga", "As", "Ga", "P", "Ga", "P", "Ga", "P", "Ga", "P", "Ga", "P"], "positions_A": [[-0.055, -0.057, 0.977], [-0.016, 1.395, 2.947], [2.003, 2.805, 2.933], [2.013, 4.27, 0.977], [-0.001, -0.103, 4.886], [-0.016, 1.395, 6.825], [2.003, 2.805, 6.838], [2.01, 4.27, 4.886], [-0.001, 5.667, 0.977], [-0.013, 7.097, 2.947], [2.047, 8.456, 2.981], [2.012, 9.873, 0.977], [-0.053, 5.62, 4.886], [-0.013, 7.097, 6.825], [2.047, 8.456, 6.79], [2.014, 9.868, 4.886], [4.048, -0.035, 0.977], [4.01, 1.398, 2.947], [5.986, 2.854, 2.983], [5.978, 4.27, 0.977], [3.997, -0.083, 4.886], [4.01, 1.398, 6.824], [5.986, 2.854, 6.788], [5.977, 4.27, 4.886], [3.998, 5.739, 0.977], [4.011, 7.093, 2.946], [5.946, 8.502, 2.934], [5.976, 9.869, 0.977], [4.046, 5.693, 4.886], [4.011, 7.093, 6.826], [5.946, 8.502, 6.837], [5.977, 9.87, 4.886]]}}, "superlattice_before_relaxing": {"cell_A": [[7.99, 0.0, 0.0], [0.0, 11.3, 0.0], [0.0, 0.0, 31.526]], "symbols": ["Si", "Si", "Ge", "Ge", "Ge", "Ge", "Si", "Ge", "Ge", "Ge", "Ge", "Ge", "Ge", "Ge", "Ge", "Ge", "Ge", "Ge", "Ge", "Ge", "Ge", "Ge", "Ge", "Ge", "Ge", "Ge", "Ge", "Ge", "Ge", "Ge", "Ge", "Ge", "Si", "Si", "Ge", "Ge", "Ge", "Ge", "Si", "Ge", "Ge", "Ge", "Ge", "Ge", "Ge", "Ge", "Ge", "Ge", "Ge", "Ge", "Ge", "Ge", "Ge", "Ge", "Ge", "Ge", "Ge", "Ge", "Ge", "Ge", "Ge", "Ge", "Ge", "Ge", "Ga", "As", "Ga", "As", "Ga", "As", "Ga", "As", "Ga", "As", "Ga", "As", "Ga", "As", "Ga", "P", "Ga", "As", "Ga", "As", "Ga", "As", "Ga", "P", "Ga", "P", "Ga", "P", "Ga", "P", "Ga", "P", "Ga", "As", "Ga", "As", "Ga", "As", "Ga", "As", "Ga", "As", "Ga", "As", "Ga", "As", "Ga", "P", "Ga", "As", "Ga", "As", "Ga", "As", "Ga", "P", "Ga", "P", "Ga", "P", "Ga", "P", "Ga", "P"], "positions_A": [[0.004, 0.025, 1.015], [0.001, 1.393, 2.954], [1.967, 2.795, 2.975], [1.994, 4.211, 0.97], [0.004, 0.026, 4.944], [0.027, 1.415, 6.98], [1.993, 2.818, 6.956], [1.989, 4.205, 4.988], [0.005, 5.642, 0.989], [0.005, 7.058, 2.98], [1.993, 8.479, 2.976], [1.966, 9.918, 0.998], [0.005, 5.641, 4.97], [7.99, 7.065, 6.952], [1.988, 8.486, 6.957], [1.992, 9.895, 4.962], [3.99, 0.004, 0.99], [3.995, 1.415, 2.979], [6.024, 2.794, 2.975], [5.997, 4.234, 0.996], [3.99, 0.004, 4.97], [3.968, 1.437, 6.953], [5.997, 2.817, 6.956], [6.002, 4.227, 4.962], [3.991, 5.636, 0.993], [3.991, 7.064, 2.975], [5.997, 8.479, 2.976], [6.023, 9.924, 0.994], [3.991, 5.635, 4.966], [3.995, 7.071, 6.957], [6.002, 8.486, 6.957], [5.997, 9.902, 4.967], [0.004, 0.025, 8.961], [0.001, 1.393, 10.9], [1.967, 2.795, 10.92], [1.994, 4.211, 8.916], [0.004, 0.026, 12.889], [0.027, 1.415, 14.925], [1.993, 2.818, 14.902], [1.989, 4.205, 12.934], [0.005, 5.642, 8.934], [0.005, 7.058, 10.925], [1.993, 8.479, 10.921], [1.966, 9.918, 8.944], [0.005, 5.641, 12.916], [7.99, 7.065, 14.898], [1.988, 8.486, 14.903], [1.992, 9.895, 12.908], [3.99, 0.004, 8.935], [3.995, 1.415, 10.925], [6.024, 2.794, 10.92], [5.997, 4.234, 8.942], [3.99, 0.004, 12.915], [3.968, 1.437, 14.899], [5.997, 2.817, 14.902], [6.002, 4.227, 12.907], [3.991, 5.636, 8.939], [3.991, 7.064, 10.921], [5.997, 8.479, 10.921], [6.023, 9.924, 8.939], [3.991, 5.635, 12.911], [3.995, 7.071, 14.902], [6.002, 8.486, 14.903], [5.997, 9.902, 12.912], [7.935, 11.243, 16.868], [7.974, 1.395, 18.838], [2.003, 2.805, 18.825], [2.013, 4.27, 16.868], [7.989, 11.197, 20.777], [7.974, 1.395, 22.716], [2.003, 2.805, 22.729], [2.01, 4.27, 20.777], [7.99, 5.667, 16.868], [7.977, 7.097, 18.838], [2.047, 8.456, 18.873], [2.012, 9.873, 16.868], [7.937, 5.62, 20.777], [7.977, 7.097, 22.716], [2.047, 8.456, 22.681], [2.014, 9.868, 20.777], [4.048, 11.265, 16.868], [4.01, 1.398, 18.839], [5.986, 2.854, 18.874], [5.978, 4.27, 16.868], [3.997, 11.217, 20.777], [4.01, 1.398, 22.716], [5.986, 2.854, 22.68], [5.977, 4.27, 20.777], [3.998, 5.739, 16.868], [4.011, 7.093, 18.837], [5.946, 8.502, 18.825], [5.976, 9.869, 16.868], [4.046, 5.693, 20.777], [4.011, 7.093, 22.717], [5.946, 8.502, 22.729], [5.977, 9.87, 20.777], [7.935, 11.243, 24.686], [7.974, 1.395, 26.655], [2.003, 2.805, 26.642], [2.013, 4.27, 24.686], [7.989, 11.197, 28.594], [7.974, 1.395, 30.534], [2.003, 2.805, 30.547], [2.01, 4.27, 28.594], [7.99, 5.667, 24.686], [7.977, 7.097, 26.656], [2.047, 8.456, 26.69], [2.012, 9.873, 24.686], [7.937, 5.62, 28.594], [7.977, 7.097, 30.533], [2.047, 8.456, 30.499], [2.014, 9.868, 28.594], [4.048, 11.265, 24.686], [4.01, 1.398, 26.656], [5.986, 2.854, 26.692], [5.978, 4.27, 24.686], [3.997, 11.217, 28.594], [4.01, 1.398, 30.533], [5.986, 2.854, 30.497], [5.977, 4.27, 28.594], [3.998, 5.739, 24.686], [4.011, 7.093, 26.655], [5.946, 8.502, 26.643], [5.976, 9.869, 24.686], [4.046, 5.693, 28.594], [4.011, 7.093, 30.534], [5.946, 8.502, 30.546], [5.977, 9.87, 28.594]]}, "superlattice_after_relaxing": {"cell_A": [[7.99, 0.0, 0.0], [0.0, 11.3, 0.0], [0.0, 0.0, 31.526]], "symbols": ["Si", "Si", "Ge", "Ge", "Ge", "Ge", "Si", "Ge", "Ge", "Ge", "Ge", "Ge", "Ge", "Ge", "Ge", "Ge", "Ge", "Ge", "Ge", "Ge", "Ge", "Ge", "Ge", "Ge", "Ge", "Ge", "Ge", "Ge", "Ge", "Ge", "Ge", "Ge", "Si", "Si", "Ge", "Ge", "Ge", "Ge", "Si", "Ge", "Ge", "Ge", "Ge", "Ge", "Ge", "Ge", "Ge", "Ge", "Ge", "Ge", "Ge", "Ge", "Ge", "Ge", "Ge", "Ge", "Ge", "Ge", "Ge", "Ge", "Ge", "Ge", "Ge", "Ge", "Ga", "As", "Ga", "As", "Ga", "As", "Ga", "As", "Ga", "As", "Ga", "As", "Ga", "As", "Ga", "P", "Ga", "As", "Ga", "As", "Ga", "As", "Ga", "P", "Ga", "P", "Ga", "P", "Ga", "P", "Ga", "P", "Ga", "As", "Ga", "As", "Ga", "As", "Ga", "As", "Ga", "As", "Ga", "As", "Ga", "As", "Ga", "P", "Ga", "As", "Ga", "As", "Ga", "As", "Ga", "P", "Ga", "P", "Ga", "P", "Ga", "P", "Ga", "P"], "positions_A": [[-0.003, 0.046, 1.037], [0.002, 1.479, 2.931], [1.967, 2.891, 2.987], [1.997, 4.274, 0.968], [0.004, 0.113, 4.925], [0.028, 1.494, 6.965], [1.993, 2.896, 6.967], [1.988, 4.28, 5.004], [-0.0, 5.684, 1.024], [0.005, 7.15, 2.979], [1.993, 8.573, 2.969], [1.965, 9.941, 0.947], [0.006, 5.719, 4.963], [7.99, 7.146, 6.943], [1.988, 8.567, 6.954], [1.992, 9.979, 4.96], [3.998, 0.02, 1.041], [3.994, 1.51, 2.972], [6.024, 2.888, 2.96], [5.995, 4.274, 0.943], [3.99, 0.089, 4.96], [3.967, 1.518, 6.945], [5.997, 2.896, 6.955], [6.003, 4.303, 4.957], [3.997, 5.706, 0.967], [3.992, 7.159, 2.947], [5.998, 8.567, 2.983], [6.026, 9.94, 0.961], [3.99, 5.71, 4.938], [3.996, 7.151, 6.935], [6.002, 8.569, 6.962], [5.998, 9.987, 4.971], [0.004, 0.106, 8.942], [0.002, 1.475, 10.87], [1.965, 2.877, 10.926], [1.994, 4.292, 8.921], [0.004, 0.126, 12.856], [0.027, 1.458, 14.912], [2.0, 2.852, 14.886], [1.987, 4.286, 12.948], [0.005, 5.722, 8.923], [0.006, 7.136, 10.914], [1.992, 8.561, 10.928], [1.965, 9.998, 8.945], [0.003, 5.733, 12.908], [7.985, 7.104, 14.922], [1.995, 8.505, 14.862], [1.991, 9.99, 12.913], [3.991, 0.083, 8.924], [3.994, 1.497, 10.907], [6.025, 2.874, 10.922], [5.997, 4.315, 8.941], [3.99, 0.098, 12.898], [3.967, 1.463, 14.917], [5.989, 2.852, 14.873], [6.002, 4.316, 12.912], [3.991, 5.719, 8.925], [3.99, 7.143, 10.915], [5.998, 8.558, 10.943], [6.024, 10.003, 8.952], [3.991, 5.718, 12.908], [3.999, 7.104, 14.929], [5.994, 8.535, 14.906], [5.999, 10.0, 12.933], [7.938, 11.231, 16.825], [7.971, 1.304, 18.856], [2.0, 2.701, 18.822], [2.006, 4.186, 16.863], [7.988, 11.115, 20.794], [7.974, 1.317, 22.731], [2.003, 2.728, 22.719], [2.011, 4.193, 20.761], [7.991, 5.625, 16.84], [7.977, 7.012, 18.847], [2.046, 8.369, 18.885], [2.007, 9.843, 16.912], [7.936, 5.543, 20.788], [7.978, 7.018, 22.727], [2.046, 8.377, 22.688], [2.013, 9.788, 20.784], [4.046, 11.247, 16.819], [4.013, 1.306, 18.849], [5.988, 2.759, 18.896], [5.984, 4.213, 16.918], [3.997, 11.135, 20.789], [4.01, 1.321, 22.724], [5.986, 2.775, 22.685], [5.977, 4.193, 20.785], [3.994, 5.674, 16.902], [4.011, 7.009, 18.876], [5.947, 8.422, 18.826], [5.982, 9.839, 16.887], [4.047, 5.616, 20.804], [4.01, 7.015, 22.737], [5.946, 8.421, 22.728], [5.977, 9.789, 20.779], [7.935, 11.169, 24.703], [7.974, 1.315, 26.684], [2.004, 2.724, 26.636], [2.013, 4.188, 24.678], [7.99, 11.095, 28.615], [7.983, 1.331, 30.551], [1.999, 2.778, 30.576], [2.012, 4.187, 28.582], [7.99, 5.588, 24.695], [7.976, 7.02, 26.665], [2.048, 8.376, 26.681], [2.011, 9.798, 24.685], [7.94, 5.529, 28.597], [7.984, 7.042, 30.519], [2.046, 8.44, 30.537], [2.017, 9.78, 28.581], [4.048, 11.188, 24.694], [4.011, 1.32, 26.668], [5.986, 2.776, 26.687], [5.979, 4.191, 24.685], [3.997, 11.127, 28.602], [4.003, 1.357, 30.519], [5.991, 2.818, 30.522], [5.977, 4.186, 28.583], [3.998, 5.657, 24.696], [4.012, 7.014, 26.657], [5.945, 8.424, 26.623], [5.976, 9.794, 24.676], [4.044, 5.611, 28.594], [4.004, 7.039, 30.519], [5.947, 8.454, 30.539], [5.974, 9.78, 28.566]]}, "run_times": ["r²SCAN+rVV10 relaxation of a strained layer in VASP, 2 runs (32 atoms): 1,302 to 2,085 s each on 16 vCPUs (AMD EPYC, Intel Xeon).", "r²SCAN and HSE06 levels of a strained layer in VASP, 2 runs (32 atoms): 1,620 to 5,006 s each on 16 vCPUs (AMD EPYC).", "r²SCAN levels of a strained layer, without and with spin–orbit coupling, in VASP, 2 runs (32 atoms): 630 to 1,039 s each on 16 vCPUs (AMD EPYC, Intel Xeon).", "r²SCAN relaxation of the superlattice in VASP (128 atoms): 1,514 s on 60 vCPUs (Intel Xeon)."]}